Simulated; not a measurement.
{"formula": "LaCuSnSe2S", "space_group": "Cmcm", "property": "band gap under pressure", "method": {"name": "r²SCAN, from cells of slightly less and more volume with the shape and atoms relaxed, at 0 K", "program": "dft", "known_error": "In our tests of r²SCAN on nine mostly stiff crystals without moments, the gap's dE/d ln V was on average 1.0 eV from the measured one and its dE/dP 7 meV per GPa, though a soft crystal's error per GPa can be many times that."}, "notes": ["The slopes leave out spin–orbit coupling, which can change them.", "The remaining notes are on the crystal's structure and ground state.", "r²SCAN puts Cu's and Ag's filled d levels too high, so such a compound's gap is typically 0.6 to 1.1 eV too narrow, and can close."], "caution": "Some of these results are doubtful; see the notes after them.", "values": {"gap_slope_with_pressure_meV_per_GPa": null, "gap_slope_with_log_volume_eV": null, "least_direct_gap_slope_with_log_volume_eV": null, "hydrostatic_bulk_modulus_GPa": 47.4}, "structure": {"cell": {"a": 4.076, "b": 13.313, "c": 10.915}, "sites": [["La", "4a", 0, 0, 0], ["Cu", "4c", 0, 0.4748, 0.25], ["Sn", "4c", 0, 0.7529, 0.25], ["Se", "8f", 0, 0.3504, 0.0823], ["S", "4c", 0, 0.0709, 0.25]], "relaxed_in": "r²SCAN", "starting_structure": "a calculated one from the Open Quantum Materials Database"}, "ground_state": {"method": "r²SCAN", "program": "dft", "energy_above_hull_meV_per_atom": 120, "band_gap_eV": 1.35, "band_gap_with_spin_orbit_eV": 1.34, "magnetic_order": "none"}, "notes_on_the_results": {"notes": ["With 2% less and more volume (steps of 0.02 in ln V), and the shape and atoms relaxed, the pressure changes by +1.03 and −0.87 GPa, which is a bulk modulus of 47.4 GPa. Each 1% of volume changes a by 0.19%, b by 0.55% and c by 0.26%.", "The r²SCAN gap changes by −11 meV when squeezed and by −16 meV when stretched. Those make no single slope. The squeezed side alone gives a dE/d ln V of 0.53 eV and the stretched side −0.79, and neither counts as a result.", "The least direct gap changes by +18 meV when squeezed and by −37 meV when stretched. Those make no single slope. The squeezed side alone gives a dE/d ln V of −0.91 eV and the stretched side −1.87, and neither counts as a result.", "A small strain leads to a lower energy, so the structure may be unstable, and these results are for it with its symmetry kept."]}, "run_times": {"this_property": ["r²SCAN relaxation in a fixed cell, 6 runs (12 atoms, 144 k-points): from 9 s (1 step) to 34 s (5 steps) on 16 vCPUs (Intel Xeon), summing to 2.0 min.", "r²SCAN single point with band energies, 3 runs (12 atoms, 48 k-points, bands at 31 k-points): 25 to 26 s each on 4 vCPUs (Intel Xeon), summing to 76 s.", "Together these used 38 vCPU-minutes."]}}